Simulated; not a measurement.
{"formula": "Zr2Ir12Si7", "space_group": "P-3", "property": "Mössbauer parameters", "of": {"nucleus": "193Ir"}, "method": {"name": "r²SCAN", "program": "dft", "known_error": "These runs use's own PAW data, which differ from the ground state's."}, "notes": ["Spin–orbit coupling is left out, which can move the gradients at and beside Ir. In our tests it moved some heavy elements' by next to nothing, and Bi's in Bi₂Se₃ by over half.", "Where the asymmetry is near 1, the signs and Vzz's axis say little."], "values": {"sites": {"Ir1": {"isomer_shift_mm_per_s": -0.1, "quadrupole_splitting_mm_per_s": -1.74, "Vzz_1e21_V_per_m2": -11.2, "asymmetry": 0.21, "Vzz_axis": "at right angles to c (towards a neighbouring Si)"}, "Ir2": {"isomer_shift_mm_per_s": -0.6, "quadrupole_splitting_mm_per_s": -1.22, "Vzz_1e21_V_per_m2": -6.96, "asymmetry": 0.93, "Vzz_axis": "towards a neighbouring Si"}}, "mean_isomer_shift_mm_per_s": -0.35}, "structure": {"cell": {"a": 9.652, "c": 3.815}, "sites": [["Zr", "2d", "1/3", "2/3", 0.2474], ["Ir", "6g", 0.0689, 0.4476, 0.7484], ["Ir", "6g", 0.1202, 0.2657, 0.245], ["Si", "1a", 0, 0, 0], ["Si", "6g", 0.1155, 0.7082, 0.7475]], "relaxed_in": "r²SCAN", "starting_structure": "a guess, made by putting other elements into another crystal's structure, and relaxing or resizing it with learned potentials"}, "ground_state": {"method": "r²SCAN", "program": "dft", "energy_above_hull_meV_per_atom": 0, "magnetic_order": "none"}, "notes_on_the_results": {"notes": ["The parameters are for atoms at rest. Velocities are for the γ ray of 73 keV. The splitting has the sign of eQVzz, for the ground level's tabulated quadrupole moment Q of +751 mb (Stone, IAEA, INDC(NDS)-0833, 2021). A site's number counts its element's sites in the structure's order.", "By Löwdin's projections in the DFT code, Ir1's d orbitals hold 8.07 electrons, and dxy + dx²−y² − (dxz + dyz)/2 − dz² is +0.05, with z along the axis of Vzz; Ir2's d orbitals hold 8.08 electrons, and dxy + dx²−y² − (dxz + dyz)/2 − dz² is −0.01, with z along the axis of Vzz. These counts move charge from anions to cations, so they compare only between sites with like neighbours, and to about 0.03 electron. A positive imbalance makes Vzz more positive, but uneven p orbitals, which aren't counted, often outweigh it.", "The isomer shift is against Ir metal, from the density at the nucleus by a straight line that is fitted to the measured shifts of 7 sites. So few sites make the known error itself unsure, and five of them are complex ions, which we calculated in salts of our own choice."]}, "run_times": {"this_property": ["r²SCAN single point with electric field gradients (21 atoms, 648 k-points): 79 s on 16 vCPUs (Intel Xeon).", "r²SCAN single point with electric field gradients on a coarser k-mesh as a check (21 atoms, 325 k-points): 85 s on 4 vCPUs (Intel Xeon).", "r²SCAN single point (21 atoms, 325 k-points): 45 s on 16 vCPUs (Intel Xeon).", "Together these used 39 vCPU-minutes."]}}